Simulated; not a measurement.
{"formula": "Ba3ZrF10", "space_group": "Cmcm", "property": "electric field gradients and quadrupole couplings", "method": {"name": "r²SCAN", "program": "dft", "known_error": "In our tests on 74 crystals, 83 quadrupole couplings of various elements lay typically 10% from the measured ones, and within 25% four times in five, though small ones can be far off."}, "notes": ["The gradients are for atoms at rest. Vzz is the tensor's principal value of largest size. A coupling is the size of eQVzz/h, for the isotope's tabulated quadrupole moment Q (Stone, IAEA, INDC(NDS)-0833, 2021). A site's number counts its element's sites in the structure's order.", "The remaining notes are on the crystal's structure and ground state.", "The gap of a halide in r²SCAN is typically 25 to 35% too narrow, by our tests."], "values": {"sites": {"Ba1": {"Vzz_1e21_V_per_m2": -5.43, "asymmetry": 0.54, "Vzz_axis": "along c", "isotope": "137Ba", "quadrupole_coupling_size_MHz": 31.0, "highest_NQR_line_MHz": 16.2}, "Ba2": {"Vzz_1e21_V_per_m2": -7.58, "asymmetry": 0.06, "Vzz_axis": "along a", "isotope": "137Ba", "quadrupole_coupling_size_MHz": 43.3, "highest_NQR_line_MHz": 21.7}, "Zr": {"Vzz_1e21_V_per_m2": 7.85, "asymmetry": 0.75, "isotope": "91Zr", "quadrupole_coupling_size_MHz": 33.4, "highest_NQR_line_MHz": 9.22}, "F1": {"Vzz_1e21_V_per_m2": -0.8, "asymmetry": 0.7}, "F2": {"Vzz_1e21_V_per_m2": 4.62, "asymmetry": 0.23}, "F3": {"Vzz_1e21_V_per_m2": 4.95, "asymmetry": 0.15}, "F4": {"Vzz_1e21_V_per_m2": 4.4, "asymmetry": 0.47}}}, "structure": {"cell": {"a": 10.989, "b": 13.303, "c": 6.093}, "sites": [["Ba", "4c", 0, 0.1116, 0.25], ["Ba", "8g", 0.2139, 0.3882, 0.25], ["Zr", "4c", 0, 0.6795, 0.25], ["F", "8e", 0.1386, 0, 0], ["F", "8f", 0, 0.3979, 0.0404], ["F", "8g", 0.1628, 0.5955, 0.25], ["F", "16h", 0.1171, 0.2313, 0.5399]], "relaxed_in": "r²SCAN", "starting_structure": "a calculated one from the Materials Project"}, "ground_state": {"method": "r²SCAN", "program": "dft", "energy_above_hull_meV_per_atom": 3, "magnetic_order": "none"}, "run_times": {"this_property": ["r²SCAN single point with electric field gradients (28 atoms, 90 k-points): 9 s on 16 vCPUs (AMD EPYC)."]}}